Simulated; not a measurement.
{"formula": "Ba2CaTe2", "space_group": "P4/mbm", "property": "relaxed structure and formation energy", "method": {"name": "r²SCAN+rVV10", "program": "dft"}, "notes": ["A learned potential took the relaxation's first steps, and DFT finished it. No distortion of lower symmetry was looked for, except any that an order of spins or orbitals brings, so the crystal may be unstable against one.", "The values with spin–orbit coupling rest on a further run, with no atom moved. All the others leave it out.", "The hull is built from a list of measured and predicted phases of these elements, in the same method. Most of those were relaxed by a learned potential and then loosely by DFT, which in a few left the potential's cell as it was.", "The formation energy is relative to bcc Ba, fcc Ca and trigonal Te.", "Our list of phases has no other structure of this formula, so none was compared."], "caution": "Some of these results are doubtful; see the notes after them.", "values": {"formation_energy_eV_per_atom": -1.62, "energy_above_hull_meV_per_atom": 71, "cohesive_energy_eV_per_atom": 3.95, "band_gap_eV": 0.0, "states_at_fermi_level_per_eV_per_atom": 0.14, "unenhanced_sommerfeld_coefficient_mJ_per_K2_per_mol_of_atoms": 0.34, "density_g_per_cm3": 4.96, "volume_Å3_per_atom": 38.13, "magnetic_order": "none", "formation_energy_with_spin_orbit_eV_per_atom": -1.614, "band_gap_with_spin_orbit_eV": 0.0, "states_at_fermi_level_with_spin_orbit_per_eV_per_atom": 0.14, "dimensions_of_bonding": 3, "is_polar": false, "nearest_neighbours_Å": {"Ca–Te": 3.36, "Ba–Te": 3.4}, "neighbours": {"Ba": "6 Te (2 at 3.40 and 4 at 3.65 Å) [BaTe₆ trigonal prism]", "Ca": "4 Te at 3.36 Å [CaTe₄ square]", "Te": "2 Ca at 3.36 Å and 6 Ba (2 at 3.40 and 4 at 3.65 Å)"}, "shortest_distances_of_other_pairs_Å": {"Ba–Ba": 3.79}, "lowest_mixture_of_other_formulas": [{"formula": "BaTe", "space_group": "Fm-3m", "share_of_atoms": 0.8, "formation_energy_eV_per_atom": -2.114, "structure_is_from": "the Materials Project"}, {"formula": "Ca", "share_of_atoms": 0.2}], "energy_above_that_mixture_meV_per_atom": 71}, "structure": {"cell": {"a": 8.926, "c": 4.787}, "sites": [["Ba", "4g", 0.1501, 0.6501, 0], ["Ca", "2b", 0, 0, 0.5], ["Te", "4h", 0.3419, 0.8419, 0.5]], "relaxed_in": "r²SCAN+rVV10", "before_relaxation": {"source": "a calculated one from the Alexandria database", "space_group": "P4/mbm", "cell": {"a": 9.028, "c": 4.829}, "sites": [["Ba", "4g", 0.1529, 0.6529, 0], ["Ca", "2b", 0, 0, 0.5], ["Te", "4h", 0.3437, 0.8437, 0.5]]}}, "notes_on_the_results": {"notes": ["The states at the Fermi level are averaged over about 0.1 eV. Its bands overlap so little that this average may be what gives it most of them, so they and the Sommerfeld coefficient are only rough.", "Through its 6 Te, Ba shares faces with 3 Ba, edges with 6 Ba and 4 Ca, and corners with 8 Ba (Ba–Te–Ba 148°) and 4 Ca. Through its 4 Te, Ca shares edges with 8 Ba, and corners with 8 Ba and 4 Ca (Ca–Te–Ca 140°).", "No moments survive from a start with parallel spins.", "It has no gap, as the valence and conduction bands overlap, by at least 0.13 eV.", "With spin–orbit coupling it has no gap, as the valence and conduction bands overlap by at least 0.12 eV. Without it there is none, as they overlap by at least 0.13 eV. The two overlaps come from different k-points, so a change in them needn't all be the coupling's.", "Its bands, in r²SCAN+rVV10, touch or overlap only slightly, and that functional can close a real gap."], "on_the_method": {"known_error": "On compounds with a large volume per atom in our tests, it missed measured formation enthalpies by 0.06 eV per atom and volumes by 1.7% on average. Its competing phases and elements may have used any of our builds. Put on one zero, their energies agreed within 0.13 meV per atom in nine of ten, but about one magnetic run in fifty ended in another state."}}, "run_times": {"relaxation_and_ground_state": ["The learned potential PET-MAD, first guess at the structure, which DFT may not use (10 atoms): 10 s on 4 vCPUs (AMD EPYC).", "r²SCAN+rVV10 single point, 3 runs (10 atoms): from 15 s (80 k-points, light settings) to 28 s (24 k-points, spin-polarised) on 4 vCPUs (Intel Xeon), summing to 68 s.", "r²SCAN+rVV10 relaxation, 2 runs (10 atoms): 13 s (108 k-points, 6 steps) and 16 s (224 k-points, 2 steps) on 16 vCPUs.", "r²SCAN+rVV10 single point with band energies, 2 runs (10 atoms, 128 k-points): 23 s (bands at 74 k-points) and 25 s (bands at 214 k-points) on 16 vCPUs (Intel Xeon).", "r²SCAN+rVV10 single point with band energies (10 atoms, 128 k-points, bands at 16 k-points): 37 s on 4 vCPUs (Intel Xeon).", "r²SCAN+rVV10 single point with density of states (10 atoms, 54 k-points, 432-point k-mesh for the density of states): 10 s on 16 vCPUs (Intel Xeon).", "r²SCAN+rVV10+SOC single point with density of states (10 atoms, 54 k-points, 432-point k-mesh for the density of states): 61 s on 16 vCPUs (AMD EPYC).", "r²SCAN+rVV10+SOC single point with band energies (10 atoms, 54 k-points, bands at 12 k-points): 7 s on 16 vCPUs (AMD EPYC).", "Together these used 49 vCPU-minutes."]}}